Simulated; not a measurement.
{"formula": "Ta4FeNi", "space_group": "P4/mcc", "property": "magnetic ground state among collinear orders", "method": {"name": "r²SCAN", "program": "dft", "known_error": "On metals of V to Ni other than oxides and halides in our tests, it told rightly whether a magnet has a net moment or is an antiferromagnet in 82 of 96, made strong magnets' net moments 14% too large on average, and gave moments to 13 of 22 that have no magnetic order. Its competing phases and elements may have used any of our builds. Put on one zero, their energies agreed within 0.13 meV per atom in nine of ten, but about one magnetic run in fifty ended in another state."}, "notes": ["The moments are spins alone, and a site's is that within a sphere whose radius is about 0.4 of its atom's shortest bond.", "The values with spin–orbit coupling rest on a further run, with no atom moved and the spins started along c. All the others leave it out.", "Moments that are too large can reverse the polarisation's sign, as they do in iron.", "r²SCAN puts the magnetic metals Cr, Fe and Co too low in energy beside many of their compounds, so one that has been made can seem unstable, most of all where that element is among its competing phases.", "In our tests r²SCAN made most magnetic metals' net moments too large, a few by over half. A weak moment can be several times too large, and even a large one may not be real."], "caution": "Some of these results are doubtful; see the notes after them.", "structure": {"cell": {"a": 6.179, "c": 4.892}, "sites": [["Ta", "8m", 0.1594, 0.3393, 0], ["Fe", "2a", 0, 0, 0.25], ["Ni", "2c", 0.5, 0.5, 0.25]], "relaxed_in": "r²SCAN", "starting_structure": "a calculated one from the Alexandria database"}, "values": {"magnetic_order": "ferromagnetic", "kind_of_order_is_decided_in_this_method": true, "net_moment_μB_per_formula_unit": 0.79, "magnetisation_T": 0.099, "site_moments_μB": {"Ta": -0.09, "Fe": 1.56, "Ni": -0.09}, "spin_polarisation_at_fermi_level_percent": -1, "with_spin_orbit": {"sizes_of_spin_moments_μB": {"Fe": 1.55}, "net_spin_moment_μB_per_formula_unit": 0.78}, "without_it_on_the_same_k_points": {"sizes_of_spin_moments_μB": {"Fe": 1.56}, "net_spin_moment_μB_per_formula_unit": 0.75}, "list_of_orders": [{"order": "parallel spins", "energy_meV_per_magnetic_atom": 0}, {"order": "spins opposed in none of the Fe–Fe pairs at 2.45 Å and 1/4 at 6.18 Å", "energy_meV_per_magnetic_atom": 9.3}, {"order": "spins opposed in none of the Fe–Fe pairs at 2.45 Å and all at 6.18 Å", "energy_meV_per_magnetic_atom": 16.2}, {"order": "spins opposed in none of the Fe–Fe pairs at 2.45 Å and half at 6.18 Å", "energy_meV_per_magnetic_atom": 18.3}, {"order": "spins opposed in all of the Fe–Fe pairs at 2.45 Å and none at 6.18 Å (0.8 μB on Fe)", "energy_meV_per_magnetic_atom": 193}]}, "ground_state": {"method": "r²SCAN", "program": "dft", "energy_above_hull_meV_per_atom": 23}, "notes_on_the_results": {"notes": ["By their coarse meshes of k-points, the list's energies can be several meV off.", "The polarisation is averaged over about 0.1 eV, and is negative since it favours the minority spin.", "This is the lowest state found from 16 collinear starts. The list's distances and energies, per Fe, are from rougher runs with fewer k-points, on the structure relaxed from parallel spins. With the two compared states relaxed and with the full k-points, the best other state of short period (spins opposed in none of the pairs at 2.45 Å and all at 6.18 Å) lies 17.0 meV per Fe higher. An order that turns over less often, as with two layers up and two down, or unevenly, as with one spin in four, lies closer to parallel spins, at +10.3 meV per Fe with the full k-points, but isn't counted as the best other state. The list leaves out further states, from +127 up."]}}